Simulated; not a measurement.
{"formula": "Tl2Cu2PuTe4", "space_group": "C2/m", "property": "magnetic ground state among collinear orders", "method": {"name": "r²SCAN+rVV10", "program": "dft", "known_error": "On compounds of Ce, Yb and the actinides in our tests, it told rightly whether a magnet has a net moment or is an antiferromagnet in 29 of 41, and gave moments to 30 of 43 that have no magnetic order."}, "notes": ["The moments are spins alone, and a site's is that within a sphere whose radius is about 0.4 of its atom's shortest bond.", "A label such as Te1 counts that element's sites, in the structure's order.", "The values with spin–orbit coupling rest on a further run, with no atom moved and the spins started along c. All the others leave it out. A small change in an actinide's spin doesn't show that the coupling matters little.", "A partly filled 5f shell has several states in r²SCAN, and a calculation can end in one that is up to 0.1 eV per atom above the lowest, with another gap and another ranking of the magnetic orders. In our tests, r²SCAN's volumes for metals with moments on plutonium ran from 6% too small to 10% too large.", "The moments on plutonium are the spins alone, without the orbital moment, which opposes the spin and is usually as large or larger. The real moments on plutonium, and their order, may be quite different, and in many such metals they vanish. With five 5f electrons plutonium's real moment is about 1 μB at most, and with six it is zero, so a larger spin here doesn't mean a larger real moment.", "The fillings of the 5f orbitals in these states weren't compared, so some of the difference between them may not be a coupling of the spins.", "DFT can miss strong correlation in the 5f bands of plutonium, so the real states at the Fermi level may be quite different.", "r²SCAN+rVV10 can give a metal moments that are too large, or that the real one lacks, and can choose the wrong order."], "caution": "Some of these results are doubtful; see the notes after them.", "values": {"magnetic_order": "antiferromagnetic", "kind_of_order_is_decided_in_this_method": true, "net_moment_μB_per_formula_unit": 0.0, "site_moments_μB": {"Pu": [4.75, -4.75], "Te1": [0.06, -0.06]}, "with_spin_orbit": {"sizes_of_spin_moments_μB": {"Pu": 4.52}}, "without_it_on_the_same_k_points": {"sizes_of_spin_moments_μB": {"Pu": 4.75}}, "list_of_orders": [{"order": "the ground state's order (spins opposed in all of the Pu–Pu pairs at 4.22 Å, half at 8.12 Å and all at 8.38 Å)", "energy_meV_per_magnetic_atom": -31}, {"order": "spins opposed in all of the Pu–Pu pairs at 4.22 Å, half at 8.12 Å and none at 8.38 Å", "energy_meV_per_magnetic_atom": -28}, {"order": "spins opposed in all of the Pu–Pu pairs at 4.22 Å, half at 8.12 Å and half at 8.38 Å", "energy_meV_per_magnetic_atom": -27}, {"order": "spins opposed in none of the Pu–Pu pairs at 4.22 Å, all at 8.12 Å and none at 8.38 Å", "energy_meV_per_magnetic_atom": -10.5}, {"order": "parallel spins", "energy_meV_per_magnetic_atom": 0}]}, "structure": {"cell": {"a": 15.601, "b": 4.248, "c": 8.355, "beta": 109.61}, "sites": [["Tl", "4i", 0.1334, 0, 0.5566], ["Cu", "4i", 0.3128, 0, 0.0059], ["Pu", "2a", 0, 0, 0], ["Te", "4i", 0.2048, 0, 0.1907], ["Te", "4i", 0.4739, 0, 0.2432]], "relaxed_in": "r²SCAN+rVV10", "starting_structure": "a calculated one from the Alexandria database"}, "ground_state": {"method": "r²SCAN+rVV10", "program": "dft", "energy_above_hull_meV_per_atom": 13}, "notes_on_the_results": {"notes": ["By their coarse meshes of k-points, the list's energies can be several meV off.", "Spins are opposed in all of the Pu–Pu pairs at 4.25 Å. The spins form alternating (1 1 −1) layers, 3.8 Å apart.", "This is the lowest state found from seven collinear starts. The list's distances and energies, per Pu, are from rougher runs with fewer k-points, on the structure relaxed from parallel spins. With the two compared states relaxed and with the full k-points, this state lies 35 meV per Pu below parallel spins. The list leaves out further states, from +4.2 up.", "In its magnetic order, a distortion shifts atoms by up to 0.04 Å, which is averaged out in the structure that is given.", "Spin–orbit coupling takes the ground state's density of states at the Fermi level from 0.22 to 0.28 per eV per atom."]}}